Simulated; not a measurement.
{"formula": "K3PrTm2Se6", "space_group": "C2/m", "property": "electric field gradients and quadrupole couplings", "method": {"name": "r²SCAN+rVV10", "program": "our DFT code", "known_error": "In our tests on 74 crystals, 83 quadrupole couplings of various elements lay typically 10% from the measured ones, and within 25% four times in five, though small ones can be far off."}, "notes": ["The gradients are for atoms at rest. Vzz is the tensor's principal value of largest size. A coupling is the size of eQVzz/h, for the isotope's tabulated quadrupole moment Q (Stone, IAEA, INDC(NDS)-0833, 2021). A site's number counts its element's sites in the structure's order.", "Any hyperfine field from the 4f moments of Pr and Tm is left out.", "The remaining notes are on the crystal's structure and ground state.", "Pr and Tm are calculated as trivalent, with their 4f electrons held in the core, so those moments and levels are left out. Their PAW files are pslibrary's, regenerated with an added f projector that was set by agreement with VASP.", "Tm's empty 4f level may really lie below the conduction band, and narrow the gap.", "The gap in r²SCAN+rVV10 is usually too narrow, unless a real 4f level lies inside it."], "values": {"sites": {"K1": {"Vzz_1e21_V_per_m2": -1.6, "asymmetry": 0.01, "Vzz_axis": "along c", "isotope": "39K", "quadrupole_coupling_size_MHz": 2.34, "highest_NQR_line_MHz": 1.17}, "K2": {"Vzz_1e21_V_per_m2": -1.46, "asymmetry": 0.12, "Vzz_axis": "at 43° to its shortest bond (to Se)", "isotope": "39K", "quadrupole_coupling_size_MHz": 2.13, "highest_NQR_line_MHz": 1.07}, "Pr": {"Vzz_1e21_V_per_m2": null}, "Tm": {"Vzz_1e21_V_per_m2": null}, "Se1": {"Vzz_1e21_V_per_m2": -1.67, "asymmetry": 0.29}, "Se2": {"Vzz_1e21_V_per_m2": -1.61, "asymmetry": 0.28}}}, "structure": {"cell": {"a": 7.26, "b": 12.579, "c": 7.938, "beta": 107.8}, "sites": [["K", "2a", 0, 0, 0], ["K", "4g", 0, 0.3364, 0], ["Pr", "2d", 0, 0.5, 0.5], ["Tm", "4h", 0, 0.167, 0.5], ["Se", "4i", 0.2223, 0, 0.7076], ["Se", "8j", 0.2431, 0.3266, 0.7085]], "relaxed_in": "r²SCAN+rVV10", "starting_structure": "a calculated one from the Alexandria database"}, "ground_state": {"method": "r²SCAN+rVV10", "program": "our DFT code", "energy_above_hull_meV_per_atom": 8, "magnetic_order_without_4f_moments": "none"}, "notes_on_the_results": {"notes": ["In 10²¹ V/m², Vzz comes out as +4.01 (asymmetry 0.02) at Pr and +1.46 (asymmetry 0.07) at Tm. That isn't given as a value, since the 4f electrons are frozen as a round shell, which leaves out their own gradient."]}, "run_times": {"this_property": ["Our DFT code, r²SCAN+rVV10 single point with electric field gradients (12 atoms, 108 k-points): 26 s on 16 vCPUs (Intel Xeon)."]}}